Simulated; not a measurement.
{"formula": "CsMnGa2(PO4)3·2H2O", "space_group": "C2/c", "property": "magnetocrystalline anisotropy and orbital moments", "method": {"name": "r²SCAN with spin–orbit coupling, in the projected form, by second variation", "program": "dft", "known_error": "On insulators with first-row d³ or high-spin d⁵ ions in our tests, it missed the measured anisotropy by up to 0.35 meV per magnetic atom. On eight of those in the DFT code, second variation missed by up to 0.13 meV, which was half of that crystal's measured value, and gave the wrong sign for one with a tiny anisotropy. r²SCAN has no unique form for spins that can tilt. On 60 random magnets with small cells, in the DFT code but with older PAW data and coarser k-meshes, the spin–orbit part in its multicollinear form, which we trust less, differed from the projected form's by a median of 21%, and had the other sign for 6. In the projected form, second variation came within 10% of self-consistent runs for 56 of the 58 of those that had both."}, "notes": ["These values belong to the calculated collinear order, which may well not be the real one, and another order would have others.", "The anisotropy is for 0 K, and includes the dipolar energy.", "The remaining notes are on the crystal's structure and ground state.", "In our tests on oxides of divalent Mn or Ni, the gap in r²SCAN with a U was mostly too narrow, by up to 1.8 eV.", "r²SCAN+U can choose the wrong magnetic order, or give one to a crystal that really has none."], "caution": "Some of these results are doubtful; see the notes after them.", "structure": {"cell": {"a": 13.51, "b": 10.38, "c": 8.91, "beta": 108.99}, "sites": [["Cs", "4e", 0, 0.1397, 0.25], ["Mn", "4e", 0, 0.7836, 0.25], ["Ga", "8f", 0.1705, 0.4256, 0.5756], ["H", "8f", 0.1654, 0.1212, 0.007], ["H", "8f", 0.1578, 0.2671, 0.0522], ["P", "4e", 0, 0.5047, 0.25], ["P", "8f", 0.2111, 0.1286, 0.6713], ["O", "8f", 0.0561, 0.4157, 0.3888], ["O", "8f", 0.0747, 0.4018, 0.7046], ["O", "8f", 0.0995, 0.1064, 0.6666], ["O", "8f", 0.1186, 0.1953, 0.9898], ["O", "8f", 0.208, 0.4118, 0.1664], ["O", "8f", 0.2295, 0.0477, 0.5376], ["O", "8f", 0.2369, 0.2721, 0.6575]], "relaxed_in": "r²SCAN+U (U = 1.7 eV on Mn)", "starting_structure": "a measured one from the Crystallography Open Database"}, "values": {"anisotropy_constant_MJ_per_m3": 0.0087, "anisotropy_energy_meV_per_magnetic_atom": 0.016, "easy_axis": "[0.91 0 1]", "hard_axis": "b", "direction_is_clear_of_the_known_error": false, "spin_magnetisation_T": 0.2}, "ground_state": {"method": "r²SCAN+U", "program": "dft", "energy_above_hull_meV_per_atom": 0, "magnetic_order": "ferromagnetic", "kind_of_order_is_decided_in_this_method": false}, "notes_on_the_results": {"notes": ["Spin–orbit coupling is added to the collinear state by second variation. In r²SCAN the spin moments within atomic spheres are Mn 4.17 μB. This calculation leaves out the U, so its moments and gap differ from the ground state's. Without spin–orbit coupling, and on a rough k-mesh, the gap is about 3.2 eV.", "The easiest direction comes out as [0.91 0 1]. Spins along [−0.35 0 1] cost 0.0160 meV per magnetic atom more, and along b, the hardest, 0.0318. The barrier between the first two is K = 0.0087 MJ/m³. K is less than semilocal functionals usually miss by in an insulator, so which direction is easier isn't settled.", "In meV per magnetic atom, the energy along [−0.35 0 1] less that along [0.91 0 1] is made of +0.0167 from spin–orbit coupling in second variation and −0.0006 from the dipolar fields between the atoms (without a sample's shape). Half the change in each element's spin–orbit energy is Cs −0.0013, Mn +0.0181, Ga −0.0005, H +0.0000, P −0.0009, O +0.0012. That splits what two elements cause together equally between them, and would add up to the first part if second order were exact.", "Orbital moments projected on orthogonalised (Löwdin) atomic orbitals are all under 0.002 μB.", "The anisotropy field 2|K|/M would be 0.111 T and the hardness 0.53, but no field, magnetic hardness or energy product is given as a value, since K's sign isn't settled.", "The dipolar part is summed over the spin density of the run without spin–orbit coupling. It leaves out each atom's field on itself, taking an atom to be all the points that lie nearest to it. With touching spheres as the atoms, it would be +0.0022 meV per magnetic atom, in place of −0.0006.", "In its projected form, r²SCAN sees the spin density only along the direction that is being tested, so a tilt of the spins away from that direction has no exchange field.", "The finest k-mesh has 144 points, with a smearing of 0.05 eV. The directions are compared by their free energies at that smearing. The PAW data and the cutoff, of 594 eV, are the defaults of the DFT code.", "The remaining notes are on the crystal's structure and ground state.", "The magnetic order is undecided, since the lowest states are too close to rank with confidence.", "The gap depends on the order: in r²SCAN+U and on the same k-points, another state, with opposed spins and no net moment, has a gap that is 0.06 eV wider."]}, "run_times": {"this_property": ["r²SCAN single point (50 atoms, 18 k-points, spin-polarised): 74 s on 8 vCPUs (Intel Xeon).", "NumPy and SciPy, dipolar sum over the spin density: 1.8 min on 8 vCPUs (Intel Xeon).", "r²SCAN single point with force-theorem magnetic anisotropy, continued from the converged state, 2 runs (50 atoms, 18 k-points, spin-polarised): 2.8 min and 9.8 min (144-point k-mesh for the non-self-consistent bands) on 8 vCPUs (Intel Xeon).", "Together these used 2.1 vCPU-hours."]}}